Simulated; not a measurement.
{"formula": "LiMnPO4", "space_group": "Cmcm", "property": "effective masses", "method": {"name": "r²SCAN+U without spin–orbit coupling or phonons, as the bare bands' conductivity masses, averaged over each edge's carriers at 300 K", "program": "The DFT code and BoltzTraP2 26.3.1"}, "notes": ["A carrier's mass is the harmonic mean over directions.", "The distance to the next band is the least at one k-point, among the states within 0.1 eV of the edge.", "The moments are held in their order, which a real crystal may have lost at 300 K. Another order, even of nearly the same energy, can halve or double a heavy mass.", "These masses can depend strongly on the U, and with the same U two codes differed by a quarter in one of our tests. Real carriers in such a crystal may hop as small polarons, which are left out.", "Coordinates of k are in the reciprocal axes of the conventional cell.", "The remaining notes are on the crystal's structure and ground state.", "In our tests on oxides of divalent Mn or Ni, the gap in r²SCAN with a U was mostly too narrow, by up to 1.8 eV.", "r²SCAN+U can choose the wrong magnetic order, or give one to a crystal that really has none."], "caution": "Some of these results are doubtful; see the notes after them.", "structure": {"cell": {"a": 5.59, "b": 8.386, "c": 6.227}, "sites": [["Li", "4c", 0, 0.3354, 0.25], ["Mn", "4a", 0, 0, 0], ["P", "4c", 0, 0.6459, 0.25], ["O", "8f", 0, 0.2521, 0.5473], ["O", "8g", 0.2214, 0.5316, 0.25]], "relaxed_in": "r²SCAN+U (U = 1.7 eV on Mn)", "starting_structure": "a calculated one from the Materials Cloud three-dimensional crystals database, as copied in the data set Massive Atomic Diversity"}, "values": {"electron_mass_mₑ": 0.53, "electron_masses_by_direction_mₑ": {"along a": 0.45, "along b": 0.56, "along c": 0.61}, "electron_density_of_states_mass_mₑ": 0.52, "effective_density_of_conduction_states_at_300_K_per_cm3": 9.5e+18, "conduction_bottom_at": "Γ", "distance_to_the_next_conduction_band_of_its_spin_eV": 0.65, "hole_mass_mₑ": 5.2, "hole_masses_by_direction_mₑ": {"along a": 3.1, "along b": 6.9, "along c": 8.5}, "hole_density_of_states_mass_mₑ": 9.7, "effective_density_of_valence_states_at_300_K_per_cm3": 7.6e+20, "valence_top_at": "near k = (0.69, 0, 0.49)", "distance_to_the_next_valence_band_of_its_spin_eV": 0.03}, "ground_state": {"method": "r²SCAN+U", "program": "dft", "energy_above_hull_meV_per_atom": 17, "magnetic_order": "antiferromagnetic"}, "notes_on_the_results": {"notes": ["The remaining notes are on the crystal's structure and ground state.", "The crystal lies 17 meV per atom above another structure of this formula, a measured one (COD 9011037) in space group Pnma."], "on_the_method": {"known_error": "We have no test on magnets or on bands as narrow as its holes', whose masses depend strongly on the functional and the U, and whose real carriers often hop as small polarons."}}, "run_times": {"this_property": ["r²SCAN+U single point with band energies, 6 runs (14 atoms, 288 k-points, spin-polarised): from 7 s (bands at 1 k-point) to 23 s (bands at 303 k-points) on 16 vCPUs (AMD EPYC), summing to 1.7 min.", "BoltzTraP2, band interpolation and Boltzmann transport (14 atoms, 6 bands, 623 irreducible k-points): 8 s on 4 vCPUs (Intel Xeon).", "Together these used 27 vCPU-minutes."]}}